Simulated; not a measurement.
{"formula": "BaCaReN3", "space_group": "P6_3/mmc", "property": "Bader charges", "method": {"name": "r²SCAN, with Bader's analysis of the density", "program": "our DFT code", "known_error": "In our tests on over 100 crystals, our DFT code's and VASP's mean charges of an element differed by 0.01 e in the median, and by about 0.3 e at most, in perchlorates, where our DFT code's match a calculation with all the electrons."}, "notes": ["A Bader charge is not an oxidation state: in a salt it's usually smaller, and in an alloy it also counts how the atoms share the space.", "Our own script averages the atoms' charges, and gives any maximum of the density on a bond between two like atoms of a non-metal or metalloid to those atoms.", "The values leave out spin–orbit coupling.", "The remaining notes are on the crystal's structure and ground state.", "The gap in r²SCAN is typically 20 to 30% too narrow, by our tests."], "structure": {"cell": {"a": 6.24, "c": 6.808}, "sites": [["Ba", "2c", "1/3", "2/3", 0.25], ["Ca", "2a", 0, 0, 0], ["Re", "2d", "1/3", "2/3", 0.75], ["N", "6h", 0.832, 0.664, 0.25]], "relaxed_in": "r²SCAN", "starting_structure": "a calculated one from the Alexandria database"}, "values": {"mean_charges_e": {"Ba": 1.45, "Ca": 1.57, "Re": 1.42, "N": -1.48}, "mean_basin_volumes_Å3": {"Ba": 26.5, "Ca": 12.7, "Re": 19.8, "N": 18.6}}, "ground_state": {"method": "r²SCAN", "program": "our DFT code", "energy_above_hull_meV_per_atom": 0, "magnetic_order": "none"}, "run_times": {"this_property": ["Our DFT code, r²SCAN single point with Bader charges (12 atoms, 6×6×6 k-mesh): 21 s on 4 vCPUs (Intel Xeon)."]}}